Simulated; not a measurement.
{"formula": "Ni2Ir", "space_group": "Immm", "property": "relaxed structure and formation energy", "method": {"name": "r²SCAN", "program": "our DFT code", "known_error": "On magnetic metals in our tests, it missed measured formation enthalpies by 0.08 eV per atom and volumes by 2% on average. Its competing phases and elements may have used one too. Put on one zero, their energies agreed within 0.13 meV per atom in nine of ten, but about one magnetic run in fifty ended in another state."}, "notes": ["A learned potential took the relaxation's first steps, and DFT finished it. No distortion of lower symmetry was looked for, except any that an order of spins or orbitals brings, so the crystal may be unstable against one.", "The values with spin–orbit coupling rest on a further run, with no atom moved and the spins started along c. All the others leave it out. In our tests on six compounds, our DFT code and VASP differed by 0.01 eV per atom on average in the coupling's effect on the formation energy.", "The hull is built from a list of measured and predicted phases of these elements, in the same method. Most of those were relaxed by a learned potential and then loosely by DFT, which in a few left the potential's cell as it was.", "In our tests the cohesive energies of 22 transition metals missed by 0.4 eV per atom on average, and a compound carries its elements' errors in proportion.", "The states at the Fermi level are averaged over about 0.1 eV.", "The formation energy is relative to ferromagnetic fcc Ni and fcc Ir.", "The magnetic orders were compared without spin–orbit coupling, which is strong on Ir, and can change which is lowest.", "r²SCAN can give a metal moments that are too large, or that the real one lacks, and can choose the wrong order."], "structure": {"cell": {"a": 2.605, "b": 3.62, "c": 7.633}, "sites": [["Ni", "4i", 0, 0, 0.3331], ["Ir", "2a", 0, 0, 0]], "relaxed_in": "r²SCAN", "before_relaxation": {"source": "a calculated one from the Alexandria database", "space_group": "Immm", "cell": {"a": 2.625, "b": 3.64, "c": 7.71}, "sites": [["Ni", "4i", 0, 0, 0.3336], ["Ir", "2a", 0, 0, 0]]}}, "values": {"formation_energy_eV_per_atom": 0.019, "energy_above_hull_meV_per_atom": 33, "cohesive_energy_eV_per_atom": 5.46, "band_gap_eV": 0.0, "states_at_fermi_level_per_eV_per_atom": 0.84, "unenhanced_sommerfeld_coefficient_mJ_per_K2_per_mol_of_atoms": 1.98, "density_g_per_cm3": 14.28, "volume_Å3_per_atom": 12.0, "magnetic_order": "ferromagnetic", "kind_of_order_is_decided_in_this_method": true, "net_moment_μB_per_formula_unit": 2.43, "formation_energy_with_spin_orbit_eV_per_atom": 0.007, "band_gap_with_spin_orbit_eV": 0.0, "states_at_fermi_level_with_spin_orbit_per_eV_per_atom": 0.87, "dimensions_of_bonding": 3, "is_polar": false, "nearest_neighbours_Å": {"Ni–Ir": 2.54}, "neighbours": {"Ni": "5 Ir (1 at 2.54 and 4 at 2.57 Å) and 7 Ni (1 at 2.55, 4 at 2.57 and 2 at 2.61 Å) [cuboctahedron]", "Ir": "10 Ni (2 at 2.54 and 8 at 2.57 Å) and 2 Ir at 2.61 Å [cuboctahedron]"}, "lowest_mixture_of_other_formulas": [{"formula": "NiIr", "space_group": "I4_1/amd", "share_of_atoms": 0.667, "formation_energy_eV_per_atom": -0.021, "structure_is_from": "Alexandria"}, {"formula": "Ni", "share_of_atoms": 0.333}], "energy_above_that_mixture_meV_per_atom": 33}, "notes_on_the_results": {"notes": ["Another structure of this formula, one from Alexandria in space group Cmcm, lies 14 meV per atom above the crystal."]}, "run_times": {"relaxation_and_ground_state": ["The learned potential PET-OMat, first guess at the structure, which DFT may not use (3 atoms): 9 s on 4 vCPUs (AMD EPYC).", "Our DFT code, r²SCAN single point, 8 runs: from 8 s (3 atoms, 1,125 k-points, light settings) to 21 s (6 atoms, 640 k-points, spin-polarised, light settings) on 4 vCPUs (AMD EPYC), summing to 1.8 min.", "Our DFT code, r²SCAN single point, 8 runs (spin-polarised): from 7 s (6 atoms, 768 k-points, light settings) to 13 s (6 atoms, 11×11×11 k-mesh) on 16 vCPUs (AMD EPYC), summing to 75 s.", "Our DFT code, r²SCAN relaxation (3 atoms, 1,125 k-points, spin-polarised, 6 steps): 20 s on 4 vCPUs (AMD EPYC).", "Our DFT code, r²SCAN relaxation, 3 runs (spin-polarised): from 13 s (6 atoms, 11×11×11 k-mesh, 4 steps) to 23 s (3 atoms, 6,000 k-points, 5 steps) on 16 vCPUs (AMD EPYC), summing to 50 s.", "Our DFT code, r²SCAN single point, 2 runs (3 atoms, 1,125 k-points, spin-polarised, light settings): 26 to 91 s each on 4 vCPUs (AMD EPYC).", "Our DFT code, r²SCAN relaxation, 2 runs (3 atoms, 1,080 k-points, spin-polarised, 8 steps): 9.8 to 11 min each on 4 vCPUs (AMD EPYC).", "Our DFT code, r²SCAN relaxation (3 atoms, 6,000 k-points, spin-polarised, 8 steps): 8.4 min on 16 vCPUs (AMD EPYC).", "Our DFT code, r²SCAN single point with band energies (3 atoms, 6,000 k-points, bands at 915 k-points, spin-polarised): 23 s on 16 vCPUs (AMD EPYC).", "Our DFT code, r²SCAN single point with density of states (3 atoms, 3,888 k-points, spin-polarised): 15 s on 16 vCPUs (AMD EPYC).", "Our DFT code, r²SCAN+SOC single point with density of states (3 atoms, 3,888 k-points): 76 s on 16 vCPUs (AMD EPYC).", "Together these used 4.9 vCPU-hours."]}}